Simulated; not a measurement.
{"formula": "Sc4SiTeSe2", "space_group": "P2/m", "property": "electric field gradients and quadrupole couplings", "method": {"name": "r²SCAN", "program": "dft", "known_error": "In our tests on 74 crystals, 83 quadrupole couplings of various elements lay typically 10% from the measured ones, and within 25% four times in five, though small ones can be far off."}, "notes": ["The gradients are for atoms at rest. Vzz is the tensor's principal value of largest size. A coupling is the size of eQVzz/h, for the isotope's tabulated quadrupole moment Q (Stone, IAEA, INDC(NDS)-0833, 2021). A site's number counts its element's sites in the structure's order.", "Spin–orbit coupling is left out, which can move the gradients at and beside Te. In our tests it moved some heavy elements' by next to nothing, and Bi's in Bi₂Se₃ by over half."], "caution": "Some of these results are doubtful; see the notes after them.", "values": {"sites": {"Sc1": {"Vzz_1e21_V_per_m2": -1.1, "asymmetry": 0.12, "Vzz_axis": "along its bonds to Se and Si", "isotope": "45Sc", "quadrupole_coupling_size_MHz": 5.87, "highest_NQR_line_MHz": 1.26}, "Sc2": {"Vzz_1e21_V_per_m2": 1.25, "asymmetry": 0.38, "Vzz_axis": "along its bonds to Se and Te", "isotope": "45Sc", "quadrupole_coupling_size_MHz": 6.65, "highest_NQR_line_MHz": 1.4}, "Si": {"Vzz_1e21_V_per_m2": -0.39, "asymmetry": 0.05}, "Te": {"Vzz_1e21_V_per_m2": 3.16, "asymmetry": 0.5}, "Se1": {"Vzz_1e21_V_per_m2": 0.87, "asymmetry": 0.73}, "Se2": {"Vzz_1e21_V_per_m2": 2.91, "asymmetry": 0.15}}}, "structure": {"cell": {"a": 6.813, "b": 3.919, "c": 6.915, "beta": 109.22}, "sites": [["Sc", "2m", 0.2558, 0, 0.7799], ["Sc", "2n", 0.2412, 0.5, 0.2275], ["Si", "1a", 0, 0, 0], ["Te", "1f", 0, 0.5, 0.5], ["Se", "1e", 0.5, 0.5, 0], ["Se", "1g", 0.5, 0, 0.5]], "relaxed_in": "r²SCAN", "starting_structure": "a calculated one from the Alexandria database"}, "ground_state": {"method": "r²SCAN", "program": "dft", "energy_above_hull_meV_per_atom": 39, "magnetic_order": "none"}, "notes_on_the_results": {"notes": ["At Si, Te, Se1 and Se2, a coarser mesh of k-points may change the gradient by up to a quarter, or by 0.04 × 10²¹ V/m² where it is small."]}, "run_times": {"this_property": ["r²SCAN single point with electric field gradients, 2 runs (8 atoms): 12 s (1,008 k-points) and 15 s (2,304 k-points) on 16 vCPUs (AMD EPYC)."]}}